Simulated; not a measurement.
{"formula": "Nb3Ga2", "space_group": "P4/mbm", "property": "phonon spectrum", "method": {"name": "harmonic phonons by finite displacements in r²SCAN", "program": "The DFT code for the forces and phonopy 4.13 for the interpolation, with our own scripts for the force constants and sums", "known_error": "In our tests on crystals that r²SCAN makes metals without moments, the entropy at 298 K was typically 2% from the measured one and at worst 13% too low (13 crystals), the highest optical frequency at Γ, without any longitudinal shift, typically 4% and at worst 14% (14), and the zone's boundary wasn't tested."}, "notes": ["The force constants are from frozen waves at 7 distinct wavevectors, on a superlattice that is at least 14 Å across.", "The electrons are smeared by 0.15 eV, which weakens any anomaly that comes from the Fermi surface.", "The sums over the modes are given whether or not the crystal survives to each temperature, and leave out anharmonicity, thermal expansion and the electrons' part.", "The k-points can move a metal's low modes far: in our tests a denser mesh raised one by half in one metal, and made a large imaginary one real in another.", "An instability that the Fermi surface causes between the calculated wavevectors could be missed, as could a weak one to a uniform strain.", "The Debye temperature is that of a Debye spectrum with the same mean frequency, and can lie far from the usual one, which rests on the sound waves.", "The dispersion's lines are in the reciprocal axes of the conventional cell, and run from Γ up to the wave that doubles the primitive cell. A point with * is interpolated, which is least sure for the lowest branches, and can make a real mode imaginary."], "structure": {"cell": {"a": 6.904, "c": 3.511}, "sites": [["Nb", "2a", 0, 0, 0], ["Nb", "4h", 0.1758, 0.6758, 0.5], ["Ga", "4g", 0.3746, 0.8746, 0]], "relaxed_in": "r²SCAN", "starting_structure": "a measured one from the Crystallography Open Database"}, "values": {"has_imaginary_modes": false, "highest_frequency_cm-1": 318, "optical_frequencies_at_gamma_cm-1": [105, 118, 134, 138, 140, 140, 155, 155, 156, 164, 164, 203, 205, 209, 218, 219, 219, 237, 238, 238, 261, 261, 267, 273, 273, 291, 315], "frequencies_at_zone_boundary_cm-1": {"X": [76, 76, 91, 91, 120, 120, 128, 128, 134, 134, 171, 171, 176, 176, 178, 178, 199, 199, 226, 226, 246, 246, 257, 257, 257, 257, 262, 262, 310, 310], "Z": [80, 102, 102, 118, 118, 152, 159, 162, 162, 162, 164, 173, 173, 182, 205, 210, 211, 218, 218, 224, 238, 248, 248, 257, 257, 278, 280, 280, 290, 318], "R": [98, 98, 134, 134, 135, 135, 151, 151, 158, 158, 161, 161, 173, 173, 191, 191, 209, 209, 241, 241, 242, 242, 257, 257, 265, 265, 270, 270, 310, 310], "M": [100, 100, 111, 111, 115, 115, 125, 125, 156, 156, 160, 160, 163, 163, 175, 175, 218, 218, 220, 220, 242, 242, 249, 249, 262, 262, 265, 265, 310, 310], "A": [107, 107, 135, 135, 136, 136, 141, 141, 151, 151, 160, 160, 183, 183, 188, 188, 209, 209, 218, 218, 257, 257, 259, 259, 261, 261, 275, 275, 309, 309]}, "dispersion_cm-1": {"(ζ, 0, 0)": {"ζ = 0": [0, 0, 0, 105, 118, 134, 138, 140, 140, 155, 155, 156, 165, 165, 203, 205, 209, 218, 219, 219, 237, 238, 238, 261, 261, 267, 273, 273, 291, 315], "ζ = 1/4*": [40, 47, 69, 109, 116, 124, 129, 131, 140, 141, 161, 162, 170, 176, 195, 197, 198, 213, 213, 235, 237, 242, 246, 257, 258, 264, 268, 270, 299, 314], "ζ = 1/2": [76, 76, 91, 91, 120, 120, 128, 128, 134, 134, 171, 171, 176, 176, 178, 178, 199, 199, 226, 226, 246, 246, 257, 257, 257, 257, 262, 262, 310, 310]}, "(ζ, ζ, 0)": {"ζ = 0": [0, 0, 0, 105, 118, 134, 138, 140, 140, 155, 155, 156, 165, 165, 203, 205, 209, 218, 219, 219, 237, 238, 238, 261, 261, 267, 273, 273, 291, 315], "ζ = 1/4*": [56, 67, 95, 113, 116, 122, 124, 130, 138, 144, 155, 164, 168, 183, 185, 187, 198, 218, 221, 225, 240, 245, 249, 250, 261, 262, 265, 270, 303, 313], "ζ = 1/2": [100, 100, 111, 111, 115, 115, 125, 125, 156, 156, 160, 160, 163, 163, 175, 175, 218, 218, 220, 220, 242, 242, 249, 249, 262, 262, 265, 265, 310, 310]}, "(0, 0, ζ)": {"ζ = 0": [0, 0, 0, 105, 118, 134, 138, 140, 140, 155, 155, 156, 165, 165, 203, 205, 209, 218, 219, 219, 237, 238, 238, 261, 261, 267, 273, 273, 291, 315], "ζ = 1/4*": [91, 91, 108, 108, 129, 132, 134, 139, 146, 146, 152, 154, 183, 184, 184, 193, 213, 218, 218, 223, 243, 243, 260, 260, 260, 266, 274, 274, 304, 305], "ζ = 1/2": [80, 102, 102, 118, 118, 152, 159, 162, 162, 162, 164, 173, 173, 182, 205, 210, 211, 218, 218, 224, 238, 248, 248, 257, 257, 278, 280, 280, 290, 318]}}, "density_of_states": {"bin_width_cm-1": 20, "percent_of_modes": [0, 0, 0, 1, 3, 8, 11, 11, 10, 7, 7, 8, 14, 11, 0, 6]}, "mean_frequency_cm-1": 195, "mean_frequency_by_element_cm-1": {"Nb": 183, "Ga": 212}, "debye_temperature_of_the_mean_frequency_K": 373, "widest_gap_cm-1": 10, "branch_groups": [{"branches": 28, "range_cm-1": [0, 280], "kinetic_energy_percent": {"Nb": 63, "Ga": 37}}, {"branches": 2, "range_cm-1": [290, 318], "kinetic_energy_percent": {"Ga": 77, "Nb": 23}}], "zero_point_energy_meV_per_atom": 36.2, "vibrational_free_energy_meV_per_atom": {"50 K": 36, "100 K": 34, "200 K": 19, "298 K": -7, "600 K": -126, "1000 K": -344}, "vibrational_entropy_J_per_K_mol_atoms": {"50 K": 1.6, "100 K": 7.9, "200 K": 20.2, "298 K": 29.0, "600 K": 45.7, "1000 K": 58.3}, "isochoric_heat_capacity_J_per_K_mol_atoms": {"50 K": 4.6, "100 K": 13.7, "200 K": 21.0, "298 K": 23.0, "600 K": 24.5, "1000 K": 24.8}, "isochoric_specific_heat_at_298_K_J_per_g_K": 0.276, "mean_on_site_force_constant_N_per_m": {"Nb": 202, "Ga": 203}, "rms_displacement_along_one_axis_at_298_K_Å": {"Nb": 0.061, "Ga": 0.062}, "rms_displacement_along_one_axis_at_0_K_Å": {"Nb": 0.034, "Ga": 0.036}, "rms_displacement_by_axis_at_298_K_Å": {"Nb": {"c": 0.058, "perpendicular to c": 0.062}, "Ga": {"c": 0.066, "perpendicular to c": 0.06}}}, "ground_state": {"method": "r²SCAN", "program": "dft", "energy_above_hull_meV_per_atom": 0, "magnetic_order": "none"}, "notes_on_the_results": {"notes": ["The zone's boundary is listed only where a wave doubles the cell. The softest mode there has 72% of its kinetic energy on Nb and 28% on Ga, and moves the atoms mostly perpendicular to c. Nb moves furthest."]}, "run_times": {"this_property": ["r²SCAN single point (10 atoms, 512 k-points): 22 s on 4 vCPUs (AMD EPYC).", "r²SCAN single point, 33 runs: from 23 s (10 atoms, 512 k-points) to 2.5 min (40 atoms, 128 k-points) on 16 vCPUs, summing to 40 min.", "phonopy, phonon spectrum and thermal properties from given force constants (10 atoms): 1 s on 4 vCPUs (Intel Xeon).", "phonopy, phonon density of states from given force constants (10 atoms): 1 s on 4 vCPUs (Intel Xeon).", "phonopy, phonon dispersion from given force constants (10 atoms): 2 s on 4 vCPUs (AMD EPYC).", "Together these used 11 vCPU-hours."]}}